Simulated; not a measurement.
{"series": "Atoms on a site of S, beside a vacancy on a site of S in the same plane of atoms, in monolayer HfS₂", "what_changes": "what is put in", "about": "These values are gathered from the members' own records, and the series may have further members that aren't given here. A pair of members is compared in the methods that have both. The methods disagree on it if two put it in opposite orders, each by more than any stated margin, and it's otherwise too close to tell if one is within that margin. Signs are counted likewise. A percentage is null where the mean size is within the margin. Agreement between methods doesn't show that they're right.", "quantities": [{"quantity": "the neutral defect's formation energy, with every element from its own phase, in eV", "methods_and_checks": ["Plane-wave DFT, of single defects or pairs in free-standing monolayers, in cells of 72 to 252 sites at Γ, with no spin–orbit coupling. Each charge's lowest shape and spin was searched for, and charged cells are corrected to a lone defect. HSE06, r²SCAN+rVV10 and rev-vdW-DF2 are relaxed on their own lattices. The screened hybrid, whose exact exchange follows the sheet's screening, is a single point on HSE06's structure. X_Y is X on a site of Y, v a vacancy, ad an adatom and i an interstitial. The levels missed their lab check, by about 15% of the gap against 12 that were measured on substrates, and ordered those no better than chance. HSE06's type of doping was right in 24 of 26 cases. No formation energy was checked against a measurement."], "members": [{"member": "v_S–v_S", "note": "A carrier spreads over the cell, so this value depends on the cell's size. In r²SCAN+rVV10 it moves by +0.38 eV from Γ to the zone's boundary. At the charge 0, r²SCAN+rVV10 has another shape or spin than HSE06, and rev-vdW-DF2 starts from that.", "HSE06": 8.27, "r²SCAN+rVV10": 8.04, "rev-vdW-DF2": 6.82}, {"member": "C_S–v_S", "HSE06": 6.88, "r²SCAN+rVV10": 6.97, "rev-vdW-DF2": 6.44}, {"member": "N_S–v_S", "note": "A carrier spreads over the cell, so this value depends on the cell's size. In r²SCAN+rVV10 it moves by +0.17 eV from Γ to the zone's boundary.", "HSE06": 4.12, "r²SCAN+rVV10": 3.93, "rev-vdW-DF2": 3.42}, {"member": "O_S–v_S", "note": "A carrier spreads over the cell, so this value depends on the cell's size. In r²SCAN+rVV10 it moves by +0.27 eV from Γ to the zone's boundary.", "HSE06": 1.77, "r²SCAN+rVV10": 1.42, "rev-vdW-DF2": 0.77}, {"member": "F_S–v_S", "note": "A carrier spreads over the cell, so this value depends on the cell's size. In r²SCAN+rVV10 it moves by +0.27 eV from Γ to the zone's boundary. At the charge 0, r²SCAN+rVV10 has another shape or spin than HSE06, and rev-vdW-DF2 starts from that.", "HSE06": 2.57, "r²SCAN+rVV10": 2.12, "rev-vdW-DF2": 1.39}, {"member": "P_S–v_S", "note": "A carrier spreads over the cell, so this value depends on the cell's size. In r²SCAN+rVV10 it moves by +0.15 eV from Γ to the zone's boundary.", "HSE06": 5.52, "r²SCAN+rVV10": 5.58, "rev-vdW-DF2": 5.01}, {"member": "Cl_S–v_S", "note": "A carrier spreads over the cell, so this value depends on the cell's size. In r²SCAN+rVV10 it moves by +0.30 eV from Γ to the zone's boundary. At the charge 0, r²SCAN+rVV10 has another shape or spin than HSE06, and rev-vdW-DF2 starts from that.", "HSE06": 4.41, "r²SCAN+rVV10": 3.91, "rev-vdW-DF2": 3.16}, {"member": "Se_S–v_S", "note": "A carrier spreads over the cell, so this value depends on the cell's size. In r²SCAN+rVV10 it moves by +0.25 eV from Γ to the zone's boundary.", "HSE06": 4.36, "r²SCAN+rVV10": 4.31, "rev-vdW-DF2": 3.74}, {"member": "Te_S–v_S", "note": "A carrier spreads over the cell, so this value depends on the cell's size. In r²SCAN+rVV10 it moves by +0.24 eV from Γ to the zone's boundary. At the charge 0, r²SCAN+rVV10 has another shape or spin than HSE06, and rev-vdW-DF2 starts from that.", "HSE06": 5.2, "r²SCAN+rVV10": 5.21, "rev-vdW-DF2": 4.57}, {"member": "Hf_S–v_S", "note": "The defect overlaps its images, so this value depends on the cell's size. In r²SCAN+rVV10 it moves by +0.31 eV from Γ to the zone's boundary. At the charge 0, r²SCAN+rVV10 has another shape or spin than HSE06, and rev-vdW-DF2 starts from that.", "HSE06": 9.14, "r²SCAN+rVV10": 9.23}], "agreement": {"margin": 0.1, "all methods": {"on_each_member's_sign": {"agree": 10, "disagree": 0}, "on_each_pair's_order": {"agree": 43, "disagree": 1, "too_close_to_tell": 1}}, "r²SCAN+rVV10 against HSE06": {"on_each_member's_sign": {"agree": 10, "disagree": 0}, "on_each_pair's_order": {"agree": 43, "disagree": 0, "too_close_to_tell": 2}, "mean_difference": -0.152, "mean_absolute_difference_as_percent_of_the_mean_size": 3.9, "mean_absolute_difference_in_changes_between_members_as_percent_of_their_mean_size": 9.7}, "rev-vdW-DF2 against HSE06": {"on_each_member's_sign": {"agree": 9, "disagree": 0}, "on_each_pair's_order": {"agree": 34, "disagree": 1, "too_close_to_tell": 1}, "mean_difference": -0.864, "mean_absolute_difference_as_percent_of_the_mean_size": 18.1, "mean_absolute_difference_in_changes_between_members_as_percent_of_their_mean_size": 18.2}}}, {"quantity": "the (+1/0) level, in eV above the middle of each method's own gap", "methods_and_checks": ["Plane-wave DFT, of single defects or pairs in free-standing monolayers, in cells of 72 to 252 sites at Γ, with no spin–orbit coupling. Each charge's lowest shape and spin was searched for, and charged cells are corrected to a lone defect. HSE06, r²SCAN+rVV10 and rev-vdW-DF2 are relaxed on their own lattices. The screened hybrid, whose exact exchange follows the sheet's screening, is a single point on HSE06's structure. X_Y is X on a site of Y, v a vacancy, ad an adatom and i an interstitial. The levels missed their lab check, by about 15% of the gap against 12 that were measured on substrates, and ordered those no better than chance. HSE06's type of doping was right in 24 of 26 cases. No formation energy was checked against a measurement."], "members": [{"member": "v_S–v_S", "note": "HSE06's gap is 2.18 eV. A carrier spreads over the cell, so this is a shallow, band-like level whose depth is mostly set by the cell's size, above all in the screened hybrid. In r²SCAN+rVV10 it moves by +0.06 eV from Γ to the zone's boundary. At the charge +1, r²SCAN+rVV10 has another shape or spin than HSE06, and rev-vdW-DF2 starts from that. At the charge 0, r²SCAN+rVV10 has another shape or spin than HSE06, and rev-vdW-DF2 starts from that.", "HSE06": 0.83, "screened hybrid": 0.9, "r²SCAN+rVV10": 0.57, "rev-vdW-DF2": 0.37}, {"member": "C_S–v_S", "note": "HSE06's gap is 2.18 eV. In HSE06 the charge +1 is never the lowest (negative U).", "HSE06": -0.63, "screened hybrid": -0.64, "r²SCAN+rVV10": -0.66, "rev-vdW-DF2": -0.75}, {"member": "N_S–v_S", "note": "HSE06's gap is 2.18 eV. A carrier spreads over the cell, so this is a shallow, band-like level whose depth is mostly set by the cell's size, above all in the screened hybrid. In r²SCAN+rVV10 it moves by +0.08 eV from Γ to the zone's boundary.", "HSE06": 0.84, "screened hybrid": 0.87, "r²SCAN+rVV10": 0.61, "rev-vdW-DF2": 0.41}, {"member": "O_S–v_S", "note": "HSE06's gap is 2.18 eV. A carrier spreads over the cell, so this is a shallow, band-like level whose depth is mostly set by the cell's size, above all in the screened hybrid. In r²SCAN+rVV10 it moves by +0.09 eV from Γ to the zone's boundary.", "HSE06": 0.84, "screened hybrid": 0.87, "r²SCAN+rVV10": 0.6, "rev-vdW-DF2": 0.4}, {"member": "F_S–v_S", "note": "HSE06's gap is 2.18 eV. A carrier spreads over the cell, so this is a shallow, band-like level whose depth is mostly set by the cell's size, above all in the screened hybrid. In r²SCAN+rVV10 it moves by +0.01 eV from Γ to the zone's boundary. At the charge +1, r²SCAN+rVV10 has another shape or spin than HSE06, and rev-vdW-DF2 starts from that. At the charge 0, r²SCAN+rVV10 has another shape or spin than HSE06, and rev-vdW-DF2 starts from that.", "HSE06": 0.82, "screened hybrid": 0.84, "r²SCAN+rVV10": 0.6, "rev-vdW-DF2": 0.4}, {"member": "P_S–v_S", "note": "HSE06's gap is 2.18 eV. A carrier spreads over the cell, so this is a shallow, band-like level whose depth is mostly set by the cell's size, above all in the screened hybrid. In r²SCAN+rVV10 it moves by +0.08 eV from Γ to the zone's boundary.", "HSE06": 0.83, "screened hybrid": 0.85, "r²SCAN+rVV10": 0.59, "rev-vdW-DF2": 0.4}, {"member": "Cl_S–v_S", "note": "HSE06's gap is 2.18 eV. A carrier spreads over the cell, so this is a shallow, band-like level whose depth is mostly set by the cell's size, above all in the screened hybrid. In r²SCAN+rVV10 it moves by +0.02 eV from Γ to the zone's boundary. At the charge +1, r²SCAN+rVV10 has another shape or spin than HSE06, and rev-vdW-DF2 starts from that. At the charge 0, r²SCAN+rVV10 has another shape or spin than HSE06, and rev-vdW-DF2 starts from that.", "HSE06": 0.83, "screened hybrid": 0.86, "r²SCAN+rVV10": 0.58, "rev-vdW-DF2": 0.39}, {"member": "Se_S–v_S", "note": "HSE06's gap is 2.18 eV. A carrier spreads over the cell, so this is a shallow, band-like level whose depth is mostly set by the cell's size, above all in the screened hybrid. In r²SCAN+rVV10 it moves by +0.09 eV from Γ to the zone's boundary.", "HSE06": 0.82, "screened hybrid": 0.85, "r²SCAN+rVV10": 0.58, "rev-vdW-DF2": 0.39}, {"member": "Te_S–v_S", "note": "HSE06's gap is 2.18 eV. A carrier spreads over the cell, so this is a shallow, band-like level whose depth is mostly set by the cell's size, above all in the screened hybrid. In r²SCAN+rVV10 it moves by +0.09 eV from Γ to the zone's boundary. At the charge 0, r²SCAN+rVV10 has another shape or spin than HSE06, and rev-vdW-DF2 starts from that.", "HSE06": 0.81, "screened hybrid": 0.83, "r²SCAN+rVV10": 0.58, "rev-vdW-DF2": 0.39}, {"member": "Hf_S–v_S", "note": "HSE06's gap is 2.18 eV. At the charge 0, r²SCAN+rVV10 has another shape or spin than HSE06, and rev-vdW-DF2 starts from that.", "HSE06": 0.72, "screened hybrid": 0.72, "r²SCAN+rVV10": 0.55}], "agreement": {"margin": 0.1, "all methods": {"on_each_member's_sign": {"agree": 10, "disagree": 0}, "on_each_pair's_order": {"agree": 9, "disagree": 0, "too_close_to_tell": 36}}, "screened hybrid against HSE06": {"on_each_member's_sign": {"agree": 10, "disagree": 0}, "on_each_pair's_order": {"agree": 14, "disagree": 0, "too_close_to_tell": 31}, "mean_difference": 0.024, "mean_absolute_difference_as_percent_of_the_mean_size": 3.3, "mean_absolute_difference_in_changes_between_members_as_percent_of_their_mean_size": 7.2}, "r²SCAN+rVV10 against HSE06": {"on_each_member's_sign": {"agree": 10, "disagree": 0}, "on_each_pair's_order": {"agree": 9, "disagree": 0, "too_close_to_tell": 36}, "mean_difference": -0.211, "mean_absolute_difference_as_percent_of_the_mean_size": 26.5, "mean_absolute_difference_in_changes_between_members_as_percent_of_their_mean_size": 19.5}, "rev-vdW-DF2 against HSE06": {"on_each_member's_sign": {"agree": 9, "disagree": 0}, "on_each_pair's_order": {"agree": 8, "disagree": 0, "too_close_to_tell": 28}, "mean_difference": -0.399, "mean_absolute_difference_as_percent_of_the_mean_size": 49.5, "mean_absolute_difference_in_changes_between_members_as_percent_of_their_mean_size": 24.3}}}, {"quantity": "the (0/-1) level, in eV above the middle of each method's own gap", "methods_and_checks": ["Plane-wave DFT, of single defects or pairs in free-standing monolayers, in cells of 72 to 252 sites at Γ, with no spin–orbit coupling. Each charge's lowest shape and spin was searched for, and charged cells are corrected to a lone defect. HSE06, r²SCAN+rVV10 and rev-vdW-DF2 are relaxed on their own lattices. The screened hybrid, whose exact exchange follows the sheet's screening, is a single point on HSE06's structure. X_Y is X on a site of Y, v a vacancy, ad an adatom and i an interstitial. The levels missed their lab check, by about 15% of the gap against 12 that were measured on substrates, and ordered those no better than chance. HSE06's type of doping was right in 24 of 26 cases. No formation energy was checked against a measurement."], "members": [{"member": "v_S–v_S", "note": "No such level was found in or near the gap."}, {"member": "C_S–v_S", "note": "HSE06's gap is 2.18 eV.", "HSE06": 1.41, "screened hybrid": 1.35}, {"member": "N_S–v_S", "note": "HSE06's gap is 2.18 eV. A carrier spreads over the cell at one of the two charges, so this value depends on the cell's size.", "HSE06": 1.56, "screened hybrid": 1.48}, {"member": "O_S–v_S", "note": "No such level was found in or near the gap."}, {"member": "F_S–v_S", "note": "No such level was found in or near the gap."}, {"member": "P_S–v_S", "note": "HSE06's gap is 2.18 eV. A carrier spreads over the cell at one of the two charges, so this value depends on the cell's size. In r²SCAN+rVV10 it moves by -0.08 eV from Γ to the zone's boundary. At the charge -1 the carrier is lower when spread over the cell in HSE06 and r²SCAN+rVV10, where a higher state that holds it is counted.", "HSE06": 1.57, "screened hybrid": 1.49, "r²SCAN+rVV10": 1.53}, {"member": "Cl_S–v_S", "note": "No such level was found in or near the gap."}, {"member": "Se_S–v_S", "note": "No such level was found in or near the gap."}, {"member": "Te_S–v_S", "note": "No such level was found in or near the gap."}, {"member": "Hf_S–v_S", "note": "HSE06's gap is 2.18 eV. At the charge 0, r²SCAN+rVV10 has another shape or spin than HSE06, and rev-vdW-DF2 starts from that.", "HSE06": 1.25, "screened hybrid": 1.21}], "agreement": {"margin": 0.1, "all methods": {"on_each_member's_sign": {"agree": 4, "disagree": 0}, "on_each_pair's_order": {"agree": 5, "disagree": 0, "too_close_to_tell": 1}}, "screened hybrid against HSE06": {"on_each_member's_sign": {"agree": 4, "disagree": 0}, "on_each_pair's_order": {"agree": 5, "disagree": 0, "too_close_to_tell": 1}, "mean_difference": -0.065, "mean_absolute_difference_as_percent_of_the_mean_size": 4.5, "mean_absolute_difference_in_changes_between_members_as_percent_of_their_mean_size": 12.6}}}]}